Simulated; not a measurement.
{"title": "HCl breaking the C–C dimer bond of (*C)₂(*CH)CH, on diamond(100)-(2×1), with one H on each dimer atom", "sort": "cleavage of a dimer bond", "process": "chemical etching, by neutral molecules or atoms in a vacuum, with no ions, light or solvent", "equation": "(*C)₂(*CH)CH + HCl(g) → (*C)₂CHCl + *CH₂", "notation": "A star marks an atom that is bound to the rest of the solid, a dot a dangling bond, and (g) one molecule or atom in the gas.", "surface": "diamond(100)-(2×1), with one H on each dimer atom.", "molecules": ["HCl, hydrogen chloride"], "series": [{"series": "A molecule breaks one of a surface atom's bonds (the proton's relay: none; the surface: diamond(100)-(2×1), with one H on each dimer atom; the site: 1; the bond: to *CH (a dimer bond); the atom's end groups: H; the atom's bonds to the solid: 3)", "what_changes": "the etchant", "here": "HCl"}, {"series": "A molecule breaks one of a surface atom's bonds (the etchant: HCl; the proton's relay: none; the surface: diamond(100)-(2×1), with one H on each dimer atom; the site: 1; the atom's end groups: H; the atom's bonds to the solid: 3; the kind of bond: one to the solid)", "what_changes": "the bond", "here": "to *CH (a dimer bond)"}, {"series": "A molecule breaks one of a surface atom's bonds (the etchant: HCl; the proton's relay: none; the atom's end groups: H; the atom's bonds to the solid: 3; the kind of bond: one to the solid)", "what_changes": "the surface and its site, and where an atom has unlike bonds the one that breaks", "here": "diamond(100)-(2×1), with one H on each dimer atom; site 1; (*C)₂(*CH)CH; bond to *CH (a dimer bond)"}], "method": {"slab": "The slab was cut from the bulk crystal, with 8 atomic layers and a back of H-ended dimers. The lowest 3 layers and their H are held. For this record DFT relaxed all but the 64 held atoms of the slab's 160 (C₁₂₈H₃₂), in a periodic cell of 10.06 by 10.06 Å at 90° (1.01 nm²) that is 25 Å high. The cell's sides and the held atoms' places were set beforehand, with our DFT code, another plane-wave PAW code.", "dft": "Plane-wave PAW DFT in VASP 6.6.1, with a cutoff of 500 eV, a 2×2 mesh of k-points shifted from Γ by 0.5 and 0.5 of a step, Gaussian smearing of 0.01 eV and a dipole correction. Each gas is one molecule in a box, at the same cutoff. The PAW datasets are VASP's C_GW_new, Cl_h and H_GW, whose projectors are applied in real space on slabs. Structures were converged on r²SCAN+rVV10's own forces, to 0.03 eV/Å unless a doubt says otherwise, by our optimiser, in which a learned potential only chooses the next point. Each energy is then a single point from a fresh start, with its total moment held at a whole number. Where a closed shell on a slab had orbitals that polarise easily, or a narrow gap, a start with opposed moments was tried too, and a triplet if that won, if the gap was narrow or, in r²SCAN+rVV10, if one atom had filled and empty levels close together. A molecule with a small gap was tried at other total moments. Other methods began from r²SCAN+rVV10's moments, and on a slab kept an open shell's total. The lowest state is given, and that search can miss a lower one. The values in HSE06-D3(BJ), rev-vdW-DF2 and RPBE are such single points on r²SCAN+rVV10's structures, and not those methods' own minima or saddles. RPBE has no dispersion term, so can put a state that dispersion binds, as it does a large adsorbed molecule, far too high. Short launches in RPBE start each run, seed its spins, and print the charges of r²SCAN+rVV10's orbitals, which they then hold still. Their energies and forces, of which VASP can warn, aren't used. HSE06's exact exchange is on VASP's coarser grid (PRECFOCK = Fast), which by an estimate puts about 1% of such cases off by 0.02 to 0.05 eV, or over 10% of a small value.", "search": "Paths were searched with the potential PET-MAD (PET-MAD-S 1.6, learned from r²SCAN without spin), with D3(BJ) added. From 1 choice of reacting atoms it relaxed 95 poses with the bonds half made, tried to climb from 1 of them to saddles, and drove the bonds from 10 other starts, and found 10 paths, repeats included. 2 of the lowest paths were then tried in DFT. The record gives one that runs downhill from the gas if there is one, and otherwise the lowest, preferring those without side reactions. Each saddle has a negative curvature in DFT, and was followed down on both sides. A lower path, or another reaction altogether, may exist. Any barrier between the gas and the path's start wasn't searched for in DFT. Beside those counts, a second search from 21 new starts, with another learned potential, offered DFT one further path. The path that is given came from it. The lowest product was also sought by a second search, from new starts.", "clusters": "A value “on a cluster” is the slab's in HSE06-D3(BJ), plus the named method's less HSE06-D3(BJ)'s on C9H15Cl, which is cut from each structure around the reacting atoms, with H on its 12 cut bonds. A gas is its own cluster. Those runs are PySCF's, all-electron and scalar-relativistic (X2C), with density fitting and no counterpoise correction. The functionals are in x2c-TZVPPall with added diffuse functions, and the VV10 and rVV10 terms are evaluated on densities that were converged without them. CCSD(T) is on restricted Hartree–Fock orbitals in x2c-TZVPPall, with a frozen core, and without the empty natural orbitals that MP2 and HSE06 hardly fill. MP2 adds those orbitals and the step to x2c-QZVPPall with diffuse functions, without extrapolating. Whatever the cluster leaves out, such as most of a molecule's binding by dispersion, stays the hybrid's. As a test of the cut, the change from r²SCAN+rVV10 to HSE06-D3(BJ) in the reaction energy differs by 0.02 eV between cluster and slab, or 1% of that value. In six steps of deposition, ωB97M-V's values on a cluster lay a mean 0.07 eV (6%) from its values on the whole slab in our DFT code, mostly binding more, and 0.19 eV (25%) for one adsorption.", "zero_point_terms": "They are harmonic, from the vibrations of 10 atoms at and around the reacting bonds, with all the others held. DFT's are from central differences of 0.03 Å, which soften the turning of an X–H, so that a free H₂'s or HF's reads up to about 200i cm⁻¹. "}, "known_errors": ["Where 17 saddles from the same search were set against experiments, mostly for small molecules on silicon and metals, r²SCAN+rVV10's energy from the gas was off by 0.38 eV on average (70% of their mean size), and too low in 16. Against seven measured activation energies of eliminations from silanes, halodisilanes and germanes in the gas, r²SCAN+rVV10 with zero-point terms was off by 0.18 eV on average (8%), and missed our mark on the changes between like reactions (0.28 eV off, or about 100% of their mean size). On those molecules ωB97M-V (7%) and CCSD(T) (5%) met our marks. The highest step of one atom's removal didn't predict the measured activation energies of eight whole etches of Si and SiO₂, and missed our mark. Three of those, all by halogens or their atoms, had a stage for which no path to a stable product was found, and the other five were off by 0.8 eV on average (about 80%). These checks, and any counts of repeated searches, are from calculations in our DFT code, another code. The quickest 26 of 28 steps that were searched afresh in both codes had the same sort of outcome, though in one a search found only a part of the path. Their r²SCAN+rVV10 barriers and other energies differed by a mean 0.018 eV (under 2%), and by at most 0.05 eV but for two reaction energies (0.13 and 0.28 eV), whose searches probably found different products. The other 2 weren't compared.", "In a random 44 steps with a whole barrier, a harder search from another seed moved that by a mean 0.04 eV (3%), and lowered no highest saddle by over 0.05 eV, but in two it found only a barrier 0.3 or 0.5 eV (5 or 48%) higher. Of eight with a partial or stray path, it lowered one by 1.05 eV (75% of those barriers' mean). Of 11 with no barrier, it gave a saddle in one. ", "Energies are electronic ones, extrapolated to no smearing, with no zero-point, thermal or entropy terms and no spin–orbit coupling. They hold for this slab and coverage, and the slab's size wasn't varied for this case."], "doubts": ["Some of these results are doubtful; see the notes after them."], "reacting_bonds": {"mechanism_searched": "The reacting C atom gains Cl, and the C atom from which it parts gains H.", "site_and_mechanism": "directly", "bonds_to_form": ["C113–Cl161", "C116–H162"], "bonds_to_break": ["Cl161–H162", "C113–C116"]}, "outcome": "One saddle was found on the path.", "values": [{"quantity": "barrier, for a later part of the step", "definition": "The energy of the saddle less that of the adsorbed complex. The path itself starts 1.75 eV above the latter, and no barrier between those two was calculated.", "eV": {"r²SCAN+rVV10": 1.94, "CCSD(T) on a cluster": 2.46, "HSE06-D3(BJ)": 2.19, "rev-vdW-DF2": 1.91, "RPBE": 2.27, "ωB97M-V on a cluster": 2.34}, "agreement": "The slab's 3 methods with dispersion span 0.28 eV, or 14% of r²SCAN+rVV10's value.", "zero_point_term_to_add_eV": {"r²SCAN+rVV10": 0.09}}, {"quantity": "saddle's energy from the gas, for a later part of the step", "definition": "The energy of the saddle less that of the reactants apart. It's negative where the saddle lies below the gas's level.", "eV": {"r²SCAN+rVV10": 1.77, "CCSD(T) on a cluster": 2.3, "HSE06-D3(BJ)": 2.02, "rev-vdW-DF2": 1.77, "RPBE": 2.33, "ωB97M-V on a cluster": 2.18}, "agreement": "The slab's 3 methods with dispersion agree on the sign, and span 0.25 eV, or 14% of r²SCAN+rVV10's value. RPBE, without dispersion, has the same sign as r²SCAN+rVV10.", "zero_point_term_to_add_eV": {"r²SCAN+rVV10": 0.1}}, {"quantity": "reverse barrier, for a part of the step", "definition": "The energy of the saddle less that of the path's end.", "eV": {"r²SCAN+rVV10": 0.36, "CCSD(T) on a cluster": 0.79, "HSE06-D3(BJ)": 0.58, "rev-vdW-DF2": 0.31, "RPBE": 0.11, "ωB97M-V on a cluster": 0.7}, "agreement": "The slab's 3 methods with dispersion span 0.27 eV, or 75% of r²SCAN+rVV10's value.", "zero_point_term_to_add_eV": {"r²SCAN+rVV10": -0.12}}, {"quantity": "largest rise, for a part of the step", "definition": "Each method's own largest rise from one state to a later one, between the reactants and the products, among the states that it calculated. In r²SCAN+rVV10 it's from the adsorbed complex to the saddle.", "eV": {"r²SCAN+rVV10": 1.94, "CCSD(T) on a cluster": 2.46, "HSE06-D3(BJ)": 2.19, "rev-vdW-DF2": 1.91, "RPBE": 2.33, "ωB97M-V on a cluster": 2.34}, "agreement": "The slab's 3 methods with dispersion span 0.28 eV, or 14% of r²SCAN+rVV10's value.", "zero_point_term_to_add_eV": {"r²SCAN+rVV10": 0.09}}, {"quantity": "adsorption energy", "definition": "The energy of the adsorbed complex less that of the reactants apart. It's negative where the gas binds, before it reacts. Only places near the reacting sites were searched.", "eV": {"r²SCAN+rVV10": -0.17, "CCSD(T) on a cluster": -0.16, "HSE06-D3(BJ)": -0.17, "rev-vdW-DF2": -0.14, "RPBE": 0.07, "ωB97M-V on a cluster": -0.16}, "agreement": "The slab's 3 methods with dispersion agree on the sign, and span 0.03 eV, or 18% of r²SCAN+rVV10's value. RPBE, without dispersion, has the opposite sign to r²SCAN+rVV10.", "zero_point_term_to_add_eV": {"r²SCAN+rVV10": 0.01}}, {"quantity": "reaction energy", "definition": "The energy of the path's end less that of the reactants apart. It's negative where the step releases energy. The product is the minimum in which this path ends, and may not be the lowest.", "eV": {"r²SCAN+rVV10": 1.41, "CCSD(T) on a cluster": 1.51, "HSE06-D3(BJ)": 1.44, "rev-vdW-DF2": 1.46, "RPBE": 2.22, "ωB97M-V on a cluster": 1.48}, "agreement": "The slab's 3 methods with dispersion agree on the sign, and span 0.05 eV, or 4% of r²SCAN+rVV10's value. RPBE, without dispersion, has the same sign as r²SCAN+rVV10.", "zero_point_term_to_add_eV": {"r²SCAN+rVV10": 0.22}}], "notes": ["A separate search over sites and conformers found no product of this equation alone that lies more than 0.05 eV below this path's.", "No rate is given, since the barrier or the vibrations that were calculated don't support one."], "states": {"about": "All of these are r²SCAN+rVV10's, unless a key names another method. An atom's number is its place in the cell, and a bonded neighbour is any atom within about 1.3 times the sum of the covalent radii, which at a saddle can be a mere contact. Energies count from the surface before the step, with any arriving gas far away. An imaginary wavenumber is from DFT's curvature along a direction that the optimiser's model gave, so its size is roughly a lower limit. Stiff vibrations are the harmonic ones above 1300 cm⁻¹, of the atoms around the reacting bonds alone. A slab's gap and edges are those of the whole thin slab at its k-points, surface states and underside included, so they aren't the material's own. Those points omit Γ, so they can overstate even the slab's gap, and serve only to compare states. Where a molecule has no bound empty level, its LUMO is a state of its box. The dipole is the whole cell's, and is positive where its positive end is on top. Bader's charges are from VASP's smooth valence density, in basins that critic2 found, and in tests lay up to 0.23 e from those of our DFT code (about 6% of Si's, and 10% of H's). ", "in_order": [{"state": "the surface before the step", "is": "a minimum", "lengths_Å": {"C113–C116": 1.62}, "stiff_vibrations_per_cm": [3018, 3030], "bonded_neighbours_Å": {"C113": "H145 1.10, C98 1.54, C102 1.54, C116 1.62"}, "bader_charges_e": {"C113": 0.03, "C116": -0.02}, "gap_eV": {"r²SCAN+rVV10": 4.36, "HSE06-D3(BJ)": 4.62}, "band_edges_from_the_vacuum_eV": {"r²SCAN+rVV10": {"highest_filled": -4.66, "lowest_empty": -0.3}, "HSE06-D3(BJ)": {"highest_filled": -5.11, "lowest_empty": -0.49}}, "dipole_e_Å": 0.0}, {"state": "the arriving gas", "is": "a molecule of HCl", "lengths_Å": {"Cl161–H162": 1.28}, "stiff_vibrations_per_cm": [2979], "bonded_neighbours_Å": {"Cl161": "H162 1.28", "H162": "Cl161 1.28"}, "bader_charges_e": {"Cl161": -0.3, "H162": 0.3}, "homo_lumo_gap_eV": {"r²SCAN+rVV10": 7.79, "HSE06-D3(BJ)": 8.3}}, {"state": "the adsorbed complex", "is": "a minimum off the path, the lowest that was found with the gas whole, which may lie at another site", "energy_eV": -0.17, "lengths_Å": {"Cl161–H162": 1.28, "H162–H148": 2.22, "H162–H160": 2.25}, "stiff_vibrations_per_cm": [2914, 3003, 3025], "bonded_neighbours_Å": {"H148": "C116 1.10", "H160": "C128 1.10", "Cl161": "H162 1.28", "H162": "Cl161 1.28"}, "bader_charges_e": {"H148": -0.02, "H160": -0.02, "Cl161": -0.32, "H162": 0.31, "sum over the atoms from the gas": -0.01}, "gap_eV": {"r²SCAN+rVV10": 4.36, "HSE06-D3(BJ)": 4.67}, "dipole_e_Å": -0.23}, {"state": "the path's start", "is": "a minimum", "energy_eV": 1.58, "lengths_Å": {"C113–Cl161": 3.13, "C116–H162": 1.29, "Cl161–H162": 2.26, "C113–C116": 2.24}, "other_bonds_since_the_reactants": "C113–H162 formed"}, {"state": "the saddle", "is": "a saddle", "energy_eV": 1.77, "lengths_Å": {"C113–Cl161": 2.64, "C116–H162": 1.1, "Cl161–H162": 2.24, "C113–C116": 2.62}, "angles_deg": {"H162–Cl161–C113": 46, "C116–C113–Cl161": 78, "Cl161–H162–C116": 165, "C113–C116–H162": 41}, "stiff_vibrations_per_cm": [1341, 1353, 1476, 2917, 3114, 3330], "bonded_neighbours_Å": {"C113": "H145 1.07, C98 1.47, C102 1.47", "C116": "H148 1.09, H162 1.10, C101 1.52, C97 1.52", "Cl161": "none", "H162": "C116 1.10"}, "bader_charges_e": {"C113": -0.05, "C116": 0.0, "Cl161": -0.63, "H162": 0.07, "sum over the atoms from the gas": -0.56}, "gap_eV": {"r²SCAN+rVV10": 2.07, "HSE06-D3(BJ)": 2.86}, "dipole_e_Å": -0.95}, {"state": "the path's end", "is": "a minimum", "energy_eV": 1.41, "lengths_Å": {"C113–Cl161": 1.88, "C116–H162": 1.07, "Cl161–H162": 2.03, "C113–C116": 2.74}, "stiff_vibrations_per_cm": [1318, 1425, 1526, 3200, 3317, 3442], "bonded_neighbours_Å": {"C113": "H145 1.06, C98 1.54, C102 1.54, Cl161 1.88", "C116": "H162 1.07, H148 1.08, C97 1.52, C101 1.52", "Cl161": "C113 1.88", "H162": "C116 1.07"}, "bader_charges_e": {"C113": 0.04, "C116": 0.01, "Cl161": -0.34, "H162": 0.03, "sum over the atoms from the gas": -0.3}, "gap_eV": {"r²SCAN+rVV10": 4.2, "HSE06-D3(BJ)": 4.63}, "dipole_e_Å": -0.25}]}, "structures": {"about": "Positions in Å of the reacting groups and the atoms that hold them, with the vacuum along +z. The minima and saddles are r²SCAN+rVV10's. The slab is periodic in its plane, so two bonded atoms may be printed a cell apart."}, "notes_on_the_results": {"doubts": ["The path's start lies 1.75 eV above the adsorbed complex. No path up to it was converged, so a higher saddle may lie there.", "No saddle was located for that, and one may lie higher."]}, "run_times": ["search for the step's paths with the learned potential PET-MAD and D3(BJ) (162 atoms): 3,618 s on 16 vCPUs (AMD EPYC).", "starts for a second search with the learned potential PET-MAD and D3(BJ) (162 atoms): 477 s on 8 vCPUs (AMD EPYC).", "searches for saddles and their ends with a learned potential, and not DFT (162 atoms): 57 s on one shared H100.", "single points on a second search's paths with the learned potential PET-MAD and D3(BJ) (162 atoms): 76 s on 4 vCPUs (AMD EPYC).", "search for the lowest product with the learned potential PET-MAD and D3(BJ) (162 atoms): 423 s on 16 vCPUs (AMD EPYC).", "first guesses at the step's saddles with the learned potential PET-MAD and D3(BJ) (162 atoms): 472 s on 16 vCPUs (AMD EPYC).", "relaxations with a learned potential, and not DFT (162 atoms): 36 s on one shared H100.", "checks of the proposed structures with the learned potential PET-MAD and D3(BJ) (162 atoms): 28 s on 8 vCPUs (AMD EPYC).", "single points of a molecule or a capped cluster in HSE06-D3(BJ), ωB97M-V, r²SCAN+rVV10, in a triple-zeta basis, in PySCF, 5 runs (2 to 25 atoms): 6 to 296 s each on 8 vCPUs (AMD EPYC, Intel Xeon).", "CCSD(T) of a molecule or a capped cluster in a triple-zeta basis, with MP2 in a quadruple-zeta one, in PySCF, 4 runs (23 to 25 atoms): 709 to 1,317 s each on 16 vCPUs (AMD EPYC, Intel Xeon).", "CCSD(T) of a molecule or a capped cluster in a triple-zeta basis, with MP2 in a quadruple-zeta one, in PySCF (2 atoms): 8 s on 8 vCPUs (AMD EPYC)."]}